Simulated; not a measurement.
{"formula": "Ca4Ag3Bi8", "space_group": "P-4m2", "property": "optical response and colour of a metal", "method": {"name": "r²SCAN+rVV10", "program": "dft", "known_error": "In our tests on 21 metals, its reflectance near 633 nm missed the measured one by 4 percentage points in the median, but by 19 to 28 in copper, TiN and AuAl₂, and in an earlier test by 38 in VN."}, "notes": ["The spectrum is that of independent particles, without local fields or spin–orbit coupling. The free electrons' damping isn't calculated, but taken as 0.1 eV. The transitions between bands are smeared by 0.1 eV, and their lifetimes, which would smooth peaks and dips, are left out.", "A reflectance is a flat surface's at normal incidence, and the colour is that of its mirror reflection in daylight. They and ε are means over polarisations. The film is free-standing and has that mean ε, and the sunlight is AM1.5G. The sphere is far smaller than the wavelength, and a value for a range is a mean over photon energy. The dip is the lowest clear local minimum from 390 to 750 nm, and its place is only rough.", "r²SCAN+rVV10 puts the filled d bands of Ag too high, so any transitions from them begin too low, in a true metal by some tenths of an eV.", "The lowest plasmon is taken as the first energy at which ε₁ rises through zero with an ε₂ under 2, or under 5 if that zero is sharp. The strongest peak of energy loss can lie far higher. Over 8 eV ε₁ often grazes zero, so the plasmon can be many eV wide, and another zero could have counted. Its energy hasn't been tested against measurement."], "structure": {"cell": {"a": 4.62, "c": 19.624}, "sites": [["Ca", "2g", 0, 0.5, 0.1223], ["Ca", "2g", 0, 0.5, 0.6112], ["Ag", "1a", 0, 0, 0], ["Ag", "1b", 0.5, 0.5, 0], ["Ag", "1c", 0.5, 0.5, 0.5], ["Bi", "2e", 0, 0, 0.2578], ["Bi", "2f", 0.5, 0.5, 0.2549], ["Bi", "2g", 0, 0.5, 0.417], ["Bi", "2g", 0, 0.5, 0.9065]], "relaxed_in": "r²SCAN+rVV10", "starting_structure": "a calculated one from the Alexandria database"}, "values": {"unscreened_plasma_energy_of_free_electrons_eV": 4.31, "least_unscreened_plasma_energy_over_polarisations_eV": 2.73, "polarisation_of_plasmon_and_onset": "across c", "lowest_plasmon_eV": 12.66, "interband_onset_eV": null, "reflectance_percent": {"450 nm": 38, "550 nm": 56, "633 nm": 73, "650 nm": 73}, "permittivity_at_633_nm": {"ε1": -10, "ε2": 7.5}, "dip_in_reflectance": {"wavelength_nm": 490, "reflectance_percent": 34}, "interband_ε2": {"0.5 eV": 118, "0.75 eV": 63, "1 eV": 37, "1.25 eV": 22, "1.5 eV": 13, "2 eV": 6.8, "3 eV": 11, "5 eV": 5.6}, "plasmonic_quality_−ε1/ε2_at_633_nm": 1.4, "colour_CIELAB": {"L*": 80, "a*": 12, "b*": 21, "C*": 24}, "sunlight_absorbed_by_an_opaque_piece_percent": 31, "daylight_through_a_10_nm_film_percent": 53, "width_of_hyperbolic_range_eV": 0.0, "absorption_of_a_small_sphere_in_water_um2_per_um3": {"400 to 700 nm": 27, "700 to 1350 nm": 3.6}, "mean_interband_ε2_from_800_to_2500_nm": 45}, "ground_state": {"method": "r²SCAN+rVV10", "program": "dft", "energy_above_hull_meV_per_atom": 85, "magnetic_order": "none"}, "notes_on_the_results": {"notes": ["The free electrons' plasma energy is 4.31 eV (4.9 across c and 2.7 along c). The plasmon is given for light polarised across c, where the crystal conducts best. That polarisation's ε₁ first rises through zero at 2.60 eV, but with an ε₂ of 7.0 that is too damped to count as a plasmon. The lowest zero that is sharp, or has little loss, is the plasmon at 12.66 eV.", "Up to 8 eV, the mean ε₂ of the transitions between bands has a local peak of 11 at 3.2 eV. For light polarised across c, the ε₂ of the transitions between bands is already over 1 at 0.3 eV, the lowest energy that is looked at, so no onset is given. A clear window, in which it stays under 1 just above the plasmon, is looked for only where the plasmon lies under 5 eV.", "At 633 nm, by axis, ε is −11 + 6.4i across c and −8.4 + 9.9i along c. Depending on the polarisation, it reflects 77% across c and 64% along c, a contrast of 13 points.", "Between 0.5 and 5 eV, a small sphere of it in water absorbs with its most prominent peak at 2.31 eV, where its cross-section for each volume is 47 μm² per μm³ and ε is −3.9 + 4.9i for the polarisation that absorbs most. By 5 eV that cross-section has risen further, to 90. The sphere's plasmon needs ε₁ near −3.5 and a small ε₂.", "From 3.09 eV to 3.30 eV, ε₁ is negative for one polarisation and positive for another, and that is the widest of several such stretches. But to count as hyperbolic it has to be larger in size than ε₂ in both, and no such range is 0.05 eV wide. Within that stretch it comes nearest at 3.14 eV, where ε is 0.92 + 10i across c and −1.2 + 14i along c."]}, "run_times": {"this_property": ["r²SCAN+rVV10 single point with independent-particle optics (15 atoms, 196 k-points, 98-point k-mesh for the optics, 245 bands, k·p interpolation between the k-points): 95 s on 16 vCPUs (Intel Xeon)."]}}